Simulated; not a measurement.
{"fragment": "Al(CH3CH(CH2)CH3)2Cl", "formula": "AlC8H18Cl", "abbreviations": {"CH3CH(CH2)CH3": "isobutyl, C4H9"}, "face": "RhAl(110)", "about": "Part of a network of reactions for the thermal atomic layer deposition of RhAl on itself. The slab was cut from the crystal at rev-vdW-DF2's lattice (a = 2.990 Å), and is 6.4 Å thick, with its lowest 50% of atoms held and Al and Rh outermost. In rev-vdW-DF2 it had the lowest surface energy of 8 endings of 5 low-index faces that aren't polar, each in its smallest cell, at chemical potentials midway between those of the film's equilibria with its two neighbouring solids. In rev-vdW-DF2's tests of this slab with Cl, CO and an adatom, a finer k-mesh than the energies' moved an energy of adsorption by up to 0.04 eV (2.3%), a wider cell (where the site was the same) by 0.009 eV (0.5%), and more held layers by 0.06 eV (3.7%), where the percentages are of those energies' mean size.", "method": "Plane-wave PAW DFT. rev-vdW-DF2 made the structures and vibrations, from starts that learned potentials proposed, and r²SCAN+rVV10, optB88-vdW and RPBE are single points on those structures. optB88-vdW is close kin to rev-vdW-DF2, so their agreement shows little, and RPBE has no dispersion, so it binds large fragments too weakly. A star marks what is adsorbed. Each fragment is alone in its cell on a clean face, where a film that grows is crowded and rough. Energies are electronic, with no zero-point energy unless they say so. The slab is Al56Rh56, with its lowest 56 atoms held, in a cell of 1.77 nm² by 25 Å, with a dipole correction. Its k-mesh is 2×2 shifted for structures and 2×2 shifted for energies, which are extrapolated from a Gaussian smearing of 0.2 eV. Each energy had a search for lower electronic states. rev-vdW-DF2's also tested for a magnet, and the other methods have spin only where it found one. Free molecules and solids were relaxed in rev-vdW-DF2 too, in cells and meshes of their own, and each method has one cutoff for them and the slab. Atoms count as bonded within 1.22 times the sum of their covalent radii plus 0.1 Å, and hollows of different stacking aren't told apart. Wavenumbers are with the slab held still, so by the reduced mass the stretch of a bond to one of its atoms is too low, by up to about half where that atom is much the lighter.", "search": "The learned potential PET-MAD relaxed 112 starts, which were made by docking it at random sites. It then tried 96 changes to the lowest. Another learned potential relaxed 144 more starts. DFT relaxed 4 of the proposed structures.", "known_errors": ["Against 9 binding energies of H, O and small molecules on Ru, Rh and Ir, derived from measurements, the mean absolute error was 0.33 eV (29% of the mean size) in rev-vdW-DF2, 0.49 (43%) in r²SCAN+rVV10, 0.33 (29%) in optB88-vdW and 0.29 (25%) in RPBE. In rev-vdW-DF2, all of them were too strong. RPBE's error is mostly that of NH₃ and two alkanes, which it binds too weakly or not at all. In rev-vdW-DF2, 7 differences between them of over 0.2 eV (0.61 on average) were 25% off, and 100% had the right sign. So rev-vdW-DF2 missed our pass mark (0.2 eV and 25%, with differences under 50% off and 85% right in sign). Trends between faces are barely tested. No measured case had a halogen, a precursor or a large ligand, or was on Mo or a compound.", "In all 26 whole reactions that were checked against tabulated enthalpies (of metal halides, carbonyls and RuO₄), all four methods put the way from the gaseous precursor to the film too far uphill, by a mean 1.6 to 1.9 eV a molecule (47% to 57% of the mean size). Their spread doesn't show this error, and how it's shared among the steps is unknown.", "A random 75 early fragments were searched again, about three times as hard and from another seed. In rev-vdW-DF2 that found a state over 0.1 eV lower (3% of a mean formation energy) in 6 of them, by at most 0.8 eV. The larger ones among them had had about 50 to 65 starts on PET-MAD, where later ones have 112."], "first_starts_that_became_something_else_on_PET-MAD": {"Al(CH3CH(CH2)CH3)2* + Cl*": 8}, "adsorption_energy_eV": {"reaction": "Al(CH3CH(CH2)CH3)2Cl(g) → Al(CH3CH(CH2)CH3)2Cl*", "rev-vdW-DF2": -2.11, "r²SCAN+rVV10": -2.42, "optB88-vdW": -2.16, "RPBE": -0.15, "range": "2.27 eV, 133% of their mean size (0.31 eV without RPBE)", "signs": "agree"}, "formation_energy_eV": {"reaction": "Al(solid) + 8 CH4(g) + HCl(g) → Al(CH3CH(CH2)CH3)2Cl* + 7.5 H2(g)", "rev-vdW-DF2": 1.9, "r²SCAN+rVV10": 2.2, "optB88-vdW": 1.62, "RPBE": 5.1, "range": "3.48 eV, 129% of their mean size (0.58 eV without RPBE)", "signs": "agree"}, "desorption": {"about": "Whole, by detailed balance with an ideal gas, assuming that every collision sticks with no barrier, on 15 sites a nm². It may react sooner. The adsorbate's atoms vibrate harmonically on a rigid slab, with imaginary modes and those under 50 cm⁻¹ raised to that, which understates the entropy of what is loosely bound.", "°C": [200, 300, 400], "rev-vdW-DF2_zero_point_change_on_adsorbing_eV": -0.09, "free_energy_of_adsorption_at_10_Pa_eV": {"rev-vdW-DF2": [-0.71, -0.41, -0.11], "r²SCAN+rVV10": [-1.02, -0.72, -0.42], "optB88-vdW": [-0.76, -0.46, -0.16]}, "log10_rate_constant_per_s": {"rev-vdW-DF2": [-3.8, 0.1, 2.9], "r²SCAN+rVV10": [-7.1, -2.6, 0.6], "optB88-vdW": [-4.3, -0.3, 2.5], "range": [3.3, 2.7, 2.3]}, "unbound_at_this_structure_or_too_weakly_bound_for_a_rate_in": ["RPBE"]}, "in_rev-vdW-DF2": {"bonded": "Al to 1 Al and 1 Rh; Cl to 1 Al and 1 Rh", "bonds_to_the_slab_Å": {"Al1–Rh(s)": [2.51], "Al1–Al(s)": [3.1], "Cl28–Al(s)": [2.46], "Cl28–Rh(s)": [2.59]}, "own_bonds_Å": {"Al1–C2": 2.0, "C2–C5": 1.53, "C5–H6": 1.16, "C5–C7": 1.53, "C5–C11": 1.53, "Al1–C15": 2.01, "C15–C18": 1.52, "C18–H19": 1.15, "C18–C20": 1.53, "C18–C24": 1.53, "Al1–Cl28": 2.71}, "bader_charge_e": -0.07, "bader_charges_e": {"Al1": 2.06, "C2": -0.64, "C5": 0.06, "C7": 0.02, "C11": 0.02, "C15": -0.64, "C18": 0.07, "C20": 0.02, "C24": 0.02, "Cl28": -0.72}, "work_function_eV": {"clean": 5.02, "with_it": 4.71}, "d_band_centre_of_the_bonded_atoms_when_clean_eV": -1.62, "largest_move_of_a_slab_atom_Å": 0.09, "wavenumbers_cm-1": "40 47 53 60 73 94 101 109 114 120 126 143 181 191 199 232 245 250 271 281 330 347 375 379 427 439 565 601 617 653 803 811 876 879 930 937 938 945 972 997 1032 1038 1102 1112 1141 1144 1146 1157 1218 1220 1241 1246 1340 1343 1358 1360 1379 1384 1419 1426 1428 1429 1439 1442 1443 1448 2291 2366 2874 2877 2907 2909 2914 2918 2922 2928 2967 2974 2979 2981 2984 2984 2990 3006", "poses_and_their_eV_above_it_on_the_structures_mesh": [["Al to 1 Al and 1 Rh; Cl to 1 Al and 1 Rh", 0.0], ["Al to 1 Al and 1 Rh; H to 1 Rh; Cl to 1 Rh", 0.17], ["Al to 1 Rh; Cl to 1 Rh", 0.18], ["Al to 1 Al and 1 Rh; Cl to 1 Al and 1 Rh", 0.24]], "structure_Å": "Al1 0.00 0.00 2.30; C2 0.76 1.42 3.47; H3 0.96 0.95 4.46; H4 -0.11 2.09 3.63; C5 1.97 2.25 3.05; H6 2.01 2.27 1.90; C7 1.88 3.72 3.47; H8 2.75 4.29 3.12; H9 0.97 4.19 3.08; H10 1.85 3.79 4.57; C11 3.29 1.63 3.50; H12 3.40 0.59 3.17; H13 3.35 1.64 4.61; H14 4.15 2.21 3.12; C15 -1.12 -1.38 3.23; H16 -0.91 -1.29 4.32; H17 -0.76 -2.38 2.94; C18 -2.63 -1.30 3.02; H19 -2.81 -1.30 1.88; C20 -3.39 -2.51 3.55; H21 -2.97 -3.45 3.14; H22 -3.30 -2.57 4.64; H23 -4.46 -2.47 3.29; C24 -3.22 0.01 3.54; H25 -4.30 0.08 3.34; H26 -3.07 0.07 4.63; H27 -2.74 0.89 3.09; Cl28 2.15 -1.64 2.07; Al(s) 2.03 -0.35 -0.02; Rh(s) -0.38 0.48 -0.13; Rh(s) 2.13 -2.99 -0.13"}, "run_times": ["a search for a fragment's poses with the learned potential PET-MAD (140 atoms): 1,026 s on 16 vCPUs (AMD EPYC).", "relaxations with a learned potential, and not DFT (140 atoms): 37 s on one shared H100.", "rev-vdW-DF2 relaxation of a slab, 5 runs (112 to 140 atoms): 67 to 850 s each on 16 vCPUs (AMD EPYC, Intel Xeon).", "rev-vdW-DF2 single point on a slab, with a search for lower electronic states, 3 runs (112 to 140 atoms): 44 to 496 s each on 16 vCPUs (AMD EPYC).", "r²SCAN+rVV10 single point on a slab, with a search for lower electronic states, 2 runs (112 to 140 atoms): 207 to 281 s each on 16 vCPUs (AMD EPYC, Intel Xeon).", "optB88-vdW single point on a slab, with a search for lower electronic states, 2 runs (112 to 140 atoms): 58 to 60 s each on 16 vCPUs (AMD EPYC).", "RPBE single point on a slab, with a search for lower electronic states, 2 runs (112 to 140 atoms): 35 to 45 s each on 16 vCPUs (AMD EPYC).", "rev-vdW-DF2 force constants of an adsorbate by finite differences in the DFT code, 5 runs (140 atoms): 997 to 5,113 s each on 16 vCPUs (AMD EPYC, Intel Xeon)."]}